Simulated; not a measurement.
{"material": "PbHf₀.₂₅Ti₀.₇₅O₃/Ba₀.₅Pb₀.₅SnO₃ on KTaO₃(001)", "family": "junctions of perovskite oxides", "design": {"substrate": "KTaO3", "face": "001", "first": "PbHf0.25Ti0.75O3", "second": "Ba0.5Pb0.5SnO3"}, "junction": "PbHf₀.₂₅Ti₀.₇₅O₃/Ba₀.₅Pb₀.₅SnO₃ on KTaO₃(001)", "structure": "perovskite", "substrate": "KTaO₃", "face": "(001)", "method": {"program": "dft", "version": "0.2.0 for most permittivities and relaxations of superlattices", "settings": "PAW at 520 eV. Each layer is relaxed in r²SCAN as a strained bulk crystal. Its band edges are those of a dielectric-dependent hybrid, which is PBE0 with its share of exact exchange set once to the inverse of the layer's electronic permittivity in r²SCAN. r²SCAN adds the shifts from a finer k-mesh and from spin–orbit coupling. The potentials at the atoms of an r²SCAN superlattice line up the two layers, whose middles are held while the interfaces relax, and the barriers are the mean of its two interfaces'."}, "check_against_measurements": {"summary": "The barrier for holes was compared with five measured junctions (Schafranek et al., 2011; Treske et al., 2015; Baniecki et al., 2017; Kim et al., 2019; Hoffmann et al., 2026), which are too few for a verdict. Two of the five are photoemission values that their authors think 0.3 and 0.4 eV too small, and two more junctions were left out since laboratories disagree. Its mean error was 0.58 eV in a value, more than the measured values' mean size of 0.34 eV, and 0.43 eV in a change between two junctions, which beats predicting no change (0.73 eV) only through one of the five. Two barriers calculated as 1.1 eV were measured as 0.16 and 0.30 eV, and one calculated as −0.54 eV as 0.15 eV. HSE06, which hadn't been chosen beforehand, did better on the same five, with 0.37 eV in a value and 0.16 eV in a change. The barrier for electrons did worse than predicting no change, with a mean error of 1.2 eV on six junctions, whose values were derived from valence offsets and gaps, or from tunnelling fits that their authors call underestimates (Kim et al., 2017 and 2019; Cho et al., 2021). Alloys and the gaps are unchecked.", "properties": {"barrier for holes": {"bar": "missed, with too few cases, an error in a change of 0.43 eV, against a bar of 0.35 and 0.73 for predicting no change, and an error in a value of 0.58 eV, against a bar of 0.17", "least_change_taken_as_resolved": "0.75 eV"}}, "failed": {"barrier for electrons": "an error in a change of 0.83 eV, against a bar of 0.13 and 0.27 for predicting no change"}}, "warnings": "An alloy is one small ordered cell, the interfaces are undoped, and the atoms don't vibrate. Whether a layer could be grown, or would relax its strain, separate or take another structure, is untested. Each bulk layer keeps a centre of inversion, so a ferroelectric is calculated unpolarised. The superlattice's free planes can polarise. In five junctions with a titanate, barring their moves in the plane changed the r²SCAN line-up by up to 0.05 eV. Relaxed in the DFT code's r²SCAN, eleven alloys' lattice constants lay from 0.1% below to 0.8% above the interpolated ones, so an alloy's strains can be out by that much. Two B cations in equal amounts are in rock-salt order, whose gap may be far from a random alloy's. The layers share an AO plane at one interface and a BO₂ plane at the other, and the barriers are the mean of the two. Those planes leave no charge even where the cations' valences differ, so any electron gas is left out.", "definitions": "The barrier for electrons is the second layer's conduction edge less the first's, and that for holes is the first's valence edge less the second's. Of the four methods, the last is the result, and the only one that the check against measurements speaks of. The substrate only sets the lattice in the plane. Strain is positive under tension, against a lattice that in an alloy is interpolated linearly between calculated ones.", "barriers_from_the_first_layer_into_the_second_eV": {"r²SCAN": {"electrons": 0.013, "holes": 0.351}, "HSE06": {"electrons": -0.285, "holes": 0.482}, "dielectric-dependent hybrid": {"electrons": -0.08, "holes": 0.731}, "that hybrid with spin–orbit coupling": {"electrons": -0.059, "holes": 0.719}}, "calculated_alignment": "between straddling and staggered, as one barrier is under 0.1 eV", "layers": [{"material": "PbHf₀.₂₅Ti₀.₇₅O₃", "is_an_ordered_model_of_an_alloy": true, "strains_along_the_cell_vectors_in_the_plane_percent": [0.28, 0.28], "principal_strains_in_the_plane_percent": [0.28, 0.28], "strain_along_the_growth_percent": 0.03, "mean_bonds_A": {"Hf–O": 2.071, "Ti–O": 1.981}, "mean_B_O_B_angles_degrees": {"in the plane": 168.4, "across the plane": 170.3}, "electronic_permittivity_r2scan": 7.09, "share_of_exact_exchange": 0.141, "orbitals_of_the_edges_r2scan": {"valence": {"O 2p": 0.749, "Pb 6s": 0.248}, "conduction": {"Ti 3d": 0.997}}, "gap_eV": {"r²SCAN": 1.811, "HSE06": 2.641, "dielectric-dependent hybrid": 2.523, "that hybrid with spin–orbit coupling": 2.499}, "structure_before_relaxing_A": {"symbols": ["O", "O", "O", "O", "O", "O", "O", "O", "O", "O", "O", "O", "Hf", "Ti", "Ti", "Ti", "Pb", "Pb", "Pb", "Pb"], "cell": [[5.643, 0.0, 0.0], [0.0, 5.643, 0.0], [0.0, 0.0, 7.943456]], "positions": [[1.269675, 1.551825, -0.198606], [4.091175, 1.269675, 0.198606], [1.551825, 4.373325, -0.198606], [4.373325, 4.091175, 0.198606], [0.282122, 0.0, 1.985864], [2.539378, 2.8215, 1.985864], [1.269675, 1.551825, 4.170334], [4.091175, 1.269675, 3.773122], [1.551825, 4.373325, 4.170334], [4.373325, 4.091175, 3.773122], [-0.282122, 0.0, 5.957592], [3.103622, 2.8215, 5.957592], [0.0, 0.0, 0.0], [2.8215, 2.8215, 0.0], [0.0, 0.0, 3.971728], [2.8215, 2.8215, 3.971728], [2.8215, 0.0, 1.985864], [0.0, 2.8215, 1.985864], [2.8215, 0.0, 5.957592], [0.0, 2.8215, 5.957592]]}, "structure_after_relaxing_A": {"symbols": ["O", "O", "O", "O", "O", "O", "O", "O", "O", "O", "O", "O", "Hf", "Ti", "Ti", "Ti", "Pb", "Pb", "Pb", "Pb"], "cell": [[5.643, 0.0, 0.0], [0.0, 5.643, 0.0], [-3.2e-05, -0.025679, 7.95908]], "positions": [[1.269382, 1.610218, 7.848006], [4.00667, 1.268874, 0.122918], [1.636298, 4.348447, 7.836161], [4.373585, 4.007103, 0.111073], [0.170054, -0.023246, 2.05728], [2.656792, 2.835206, 2.010167], [1.441293, 1.369362, 4.083932], [4.261052, 1.429605, 3.856416], [1.381916, 4.187716, 4.102664], [4.201674, 4.247959, 3.875147], [5.472914, -0.002433, 5.9018], [2.986176, 2.782115, 5.948913], [-0.0, 0.0, 0.0], [2.8215, 2.8215, 0.0], [-1.6e-05, -0.01284, 3.97954], [2.821484, 2.80866, 3.97954], [2.820497, -0.020184, 2.04933], [0.010237, 2.815609, 2.049124], [2.822471, -0.005495, 5.90975], [-0.010269, 2.801712, 5.909956]]}}, {"material": "Ba₀.₅Pb₀.₅SnO₃", "is_an_ordered_model_of_an_alloy": true, "strains_along_the_cell_vectors_in_the_plane_percent": [-2.72, -2.72], "principal_strains_in_the_plane_percent": [-2.72, -2.72], "strain_along_the_growth_percent": 2.97, "mean_bonds_A": {"Sn–O": 2.053}, "mean_B_O_B_angles_degrees": {"in the plane": 161.5, "across the plane": 174.3}, "electronic_permittivity_r2scan": 4.89, "share_of_exact_exchange": 0.205, "orbitals_of_the_edges_r2scan": {"valence": {"O 2s": 0.008, "O 2p": 0.706, "Sn 5p": 0.016, "Pb 6s": 0.263, "Pb 6p": 0.006}, "conduction": {"O 2s": 0.177, "O 2p": 0.178, "Sn 5s": 0.601, "Ba 6s": 0.014, "Pb 6s": 0.026}}, "gap_eV": {"r²SCAN": 2.175, "HSE06": 2.838, "dielectric-dependent hybrid": 3.174, "that hybrid with spin–orbit coupling": 3.159}, "structure_before_relaxing_A": {"symbols": ["O", "O", "O", "O", "O", "O", "O", "O", "O", "O", "O", "O", "Sn", "Sn", "Sn", "Sn", "Ba", "Pb", "Ba", "Pb"], "cell": [[5.643, 0.0, 0.0], [0.0, 5.643, 0.0], [0.0, 0.0, 8.340045]], "positions": [[1.269675, 1.551825, -0.208523], [4.091175, 1.269675, 0.208523], [1.551825, 4.373325, -0.208523], [4.373325, 4.091175, 0.208523], [0.282121, 0.0, 2.085011], [2.539379, 2.8215, 2.085011], [1.551825, 1.269675, 4.378545], [4.373325, 1.551825, 3.9615], [1.269675, 4.091175, 4.378545], [4.091175, 4.373325, 3.9615], [-0.282121, 0.0, 6.255034], [3.103621, 2.8215, 6.255034], [0.0, 0.0, 0.0], [2.8215, 2.8215, 0.0], [0.0, 0.0, 4.170023], [2.8215, 2.8215, 4.170023], [2.8215, 0.0, 2.085011], [0.0, 2.8215, 2.085011], [2.8215, 0.0, 6.255034], [0.0, 2.8215, 6.255034]]}, "structure_after_relaxing_A": {"symbols": ["O", "O", "O", "O", "O", "O", "O", "O", "O", "O", "O", "O", "Sn", "Sn", "Sn", "Sn", "Ba", "Pb", "Ba", "Pb"], "cell": [[5.643, 0.0, 0.0], [0.0, 5.643, 0.0], [0.0, -0.028123, 8.446365]], "positions": [[1.17475, 1.619693, 8.401829], [4.011114, 1.191185, 0.030936], [1.631886, 4.423692, 8.415429], [4.46825, 3.995184, 0.044536], [0.052308, -0.007031, 2.111591], [2.66259, 2.814469, 2.111591], [1.631886, 1.177123, 4.254118], [4.46825, 1.633754, 4.178647], [1.17475, 3.981122, 4.267718], [4.011114, 4.437753, 4.192247], [5.590692, -0.021093, 6.334774], [2.98041, 2.800407, 6.334774], [-0.0, 0.0, -0.0], [2.8215, 2.8215, -0.0], [-0.0, -0.014062, 4.223182], [2.8215, 2.807438, 4.223182], [2.836534, -0.007031, 2.111591], [0.098902, 2.814469, 2.111591], [2.806466, -0.021093, 6.334774], [-0.098902, 2.800407, 6.334774]]}}], "superlattice": {"thicknesses_A": {"Ba₀.₅Pb₀.₅SnO₃": 23.2, "PbHf₀.₂₅Ti₀.₇₅O₃": 25.9}, "atoms_held": [1, 3, 6, 8, 11, 14, 17, 20, 23, 26, 29, 31, 34, 36, 39, 42, 45, 48, 51, 53, 56, 59, 63, 66, 70, 73, 76, 79, 82, 85, 89, 92, 95, 98, 102, 105, 108, 111, 115, 118], "structure_before_relaxing_A": {"symbols": ["O", "O", "O", "O", "O", "O", "O", "O", "O", "O", "O", "O", "O", "O", "O", "O", "O", "O", "O", "O", "O", "O", "O", "O", "O", "O", "O", "O", "O", "O", "O", "O", "O", "Sn", "Sn", "Sn", "Sn", "Sn", "Sn", "Sn", "Sn", "Sn", "Sn", "Sn", "Ba", "Ba", "Ba", "Pb", "Pb", "Pb", "Ba", "Ba", "Pb", "Pb", "Pb", "O", "O", "O", "O", "O", "O", "O", "O", "O", "O", "O", "O", "O", "O", "O", "O", "O", "O", "O", "O", "O", "O", "O", "O", "O", "O", "O", "O", "O", "O", "O", "O", "O", "O", "O", "O", "O", "O", "O", "Hf", "Hf", "Hf", "Ti", "Ti", "Ti", "Ti", "Ti", "Ti", "Ti", "Ti", "Ti", "Ti", "Pb", "Pb", "Pb", "Pb", "Pb", "Pb", "Pb", "Pb", "Pb", "Pb", "Pb", "Pb", "Pb"], "cell": [[5.643, 0.0, 0.0], [0.0, 5.643, 0.0], [-0.000104, -0.160795, 49.094514]], "positions": [[1.174646, 1.487021, 49.049978], [1.17475, 1.619693, 8.401829], [1.17475, 1.59157, 16.848194], [4.011114, 1.163062, 8.477301], [4.011114, 1.134939, 16.923666], [1.631782, 4.29102, 49.063578], [1.631886, 4.423692, 8.415429], [1.631886, 4.395569, 16.861794], [4.46825, 3.967061, 8.490901], [4.46825, 3.938938, 16.937266], [0.052308, 5.635969, 2.111591], [0.052308, 5.607846, 10.557956], [0.052308, 5.579723, 19.004321], [2.66259, 2.814469, 2.111591], [2.66259, 2.786346, 10.557956], [2.66259, 2.758223, 19.004321], [1.631886, 1.177123, 4.254118], [1.631886, 1.149, 12.700483], [1.631886, 1.120877, 21.146848], [4.46825, 1.633754, 4.178647], [4.46825, 1.605631, 12.625012], [4.46825, 1.577508, 21.071377], [1.17475, 3.981122, 4.267718], [1.17475, 3.952999, 12.714083], [1.17475, 3.924876, 21.160448], [4.011114, 4.437753, 4.192247], [4.011114, 4.40963, 12.638612], [4.011114, 4.381507, 21.084977], [5.590692, 5.621907, 6.334774], [5.590692, 5.593784, 14.781139], [2.98041, 2.800407, 6.334774], [2.98041, 2.772284, 14.781139], [2.98041, 2.744161, 23.227504], [-0.0, 0.0, 0.0], [-0.0, 5.614877, 8.446365], [-0.0, 5.586754, 16.89273], [2.8215, 2.793377, 8.446365], [2.8215, 2.765254, 16.89273], [-0.0, 5.628938, 4.223182], [-0.0, 5.600815, 12.669547], [-0.0, 5.572692, 21.115912], [2.8215, 2.807438, 4.223182], [2.8215, 2.779315, 12.669547], [2.8215, 2.751192, 21.115912], [2.836534, 5.635969, 2.111591], [2.836534, 5.607846, 10.557956], [2.836534, 5.579723, 19.004321], [0.098902, 2.814469, 2.111591], [0.098902, 2.786346, 10.557956], [0.098902, 2.758223, 19.004321], [2.806466, 5.621907, 6.334774], [2.806466, 5.593784, 14.781139], [5.544098, 2.800407, 6.334774], [5.544098, 2.772284, 14.781139], [5.544098, 2.744161, 23.227504], [1.269406, 1.552139, 25.1062], [1.269374, 1.52646, 33.06528], [1.269342, 1.500781, 41.02436], [4.006662, 1.185116, 25.340192], [4.00663, 1.159437, 33.299272], [4.006598, 1.133758, 41.258352], [4.00667, 1.268874, 0.122918], [1.636322, 4.290368, 25.094355], [1.63629, 4.264689, 33.053435], [1.636258, 4.23901, 41.012515], [4.373577, 3.923345, 25.328347], [4.373545, 3.897666, 33.287427], [4.373513, 3.871987, 41.246507], [4.373585, 4.007103, 0.111073], [0.170046, 5.535996, 27.274554], [0.170014, 5.510317, 35.233634], [0.169982, 5.484638, 43.192714], [2.656784, 2.751448, 27.227441], [2.656752, 2.725769, 35.186521], [2.65672, 2.70009, 43.145601], [1.441285, 1.285604, 29.301206], [1.441253, 1.259925, 37.260286], [1.441221, 1.234246, 45.219366], [4.261044, 1.345847, 29.07369], [4.261012, 1.320168, 37.03277], [4.26098, 1.294489, 44.99185], [1.381908, 4.103958, 29.319938], [1.381876, 4.078279, 37.279018], [1.381844, 4.0526, 45.238098], [4.201666, 4.164201, 29.092421], [4.201634, 4.138522, 37.051501], [4.201602, 4.112843, 45.010581], [5.472938, -0.060512, 23.159994], [5.472906, -0.086191, 31.119074], [5.472874, -0.11187, 39.078154], [5.472842, -0.137549, 47.037234], [2.986168, 2.698357, 31.166187], [2.986136, 2.672678, 39.125267], [2.986104, 2.646999, 47.084347], [-8e-06, 5.559242, 25.217274], [-4e-05, 5.533563, 33.176354], [-7.2e-05, 5.507884, 41.135434], [2.821492, 2.737742, 25.217274], [2.82146, 2.712063, 33.176354], [2.821428, 2.686384, 41.135434], [2.8215, 2.8215, 0.0], [-2.4e-05, 5.546402, 29.196814], [-5.6e-05, 5.520723, 37.155894], [-8.8e-05, 5.495044, 45.114974], [2.821476, 2.724902, 29.196814], [2.821444, 2.699223, 37.155894], [2.821412, 2.673544, 45.114974], [2.820489, 5.539058, 27.266604], [2.820457, 5.513379, 35.225684], [2.820425, 5.4877, 43.184764], [0.010229, 2.731851, 27.266398], [0.010197, 2.706172, 35.225478], [0.010165, 2.680493, 43.184558], [2.822495, -0.063574, 23.167944], [2.822463, -0.089253, 31.127024], [2.822431, -0.114932, 39.086104], [2.822399, -0.140611, 47.045184], [5.632723, 2.717954, 31.12723], [5.632691, 2.692275, 39.08631], [5.632659, 2.666596, 47.04539]]}, "structure_after_relaxing_A": {"symbols": ["O", "O", "O", "O", "O", "O", "O", "O", "O", "O", "O", "O", "O", "O", "O", "O", "O", "O", "O", "O", "O", "O", "O", "O", "O", "O", "O", "O", "O", "O", "O", "O", "O", "Sn", "Sn", "Sn", "Sn", "Sn", "Sn", "Sn", "Sn", "Sn", "Sn", "Sn", "Ba", "Ba", "Ba", "Pb", "Pb", "Pb", "Ba", "Ba", "Pb", "Pb", "Pb", "O", "O", "O", "O", "O", "O", "O", "O", "O", "O", "O", "O", "O", "O", "O", "O", "O", "O", "O", "O", "O", "O", "O", "O", "O", "O", "O", "O", "O", "O", "O", "O", "O", "O", "O", "O", "O", "O", "O", "Hf", "Hf", "Hf", "Ti", "Ti", "Ti", "Ti", "Ti", "Ti", "Ti", "Ti", "Ti", "Ti", "Pb", "Pb", "Pb", "Pb", "Pb", "Pb", "Pb", "Pb", "Pb", "Pb", "Pb", "Pb", "Pb"], "cell": [[5.643, 0.0, 0.0], [0.0, 5.643, 0.0], [-0.000104, -0.160795, 49.094514]], "positions": [[1.354531, 1.340909, 49.131096], [1.17475, 1.619693, 8.401829], [1.190001, 1.572278, 16.844876], [4.011114, 1.163062, 8.477301], [4.019663, 1.137781, 16.930776], [1.407796, 4.027073, 49.097451], [1.631886, 4.423692, 8.415429], [1.623631, 4.383124, 16.8494], [4.46825, 3.967061, 8.490901], [4.459576, 3.944678, 16.916793], [0.036639, 5.513894, 2.1211], [0.052308, 5.607846, 10.557956], [0.054894, 5.470078, 18.991893], [2.679553, 2.847115, 2.07976], [2.66259, 2.786346, 10.557956], [2.659008, 2.770873, 19.000214], [1.633181, 1.180997, 4.213691], [1.631886, 1.149, 12.700483], [1.673399, 1.067024, 21.190086], [4.475939, 1.640895, 4.158303], [4.46825, 1.605631, 12.625012], [4.516139, 1.620342, 20.983729], [1.170458, 3.977729, 4.250432], [1.17475, 3.952999, 12.714083], [1.136939, 3.879895, 21.154128], [3.994742, 4.461387, 4.205597], [4.011114, 4.40963, 12.638612], [3.957646, 4.421896, 21.109584], [5.597657, 5.733573, 6.329913], [5.590692, 5.593784, 14.781139], [2.973813, 2.780452, 6.326759], [2.98041, 2.772284, 14.781139], [2.961213, 2.80893, 23.195541], [0.002742, 0.01491, 0.048503], [0.0, 5.614877, 8.446365], [0.000729, 5.586808, 16.878809], [2.8215, 2.793377, 8.446365], [2.821204, 2.761924, 16.888253], [-0.003406, 5.631227, 4.222178], [0.0, 5.600815, 12.669547], [-0.000238, 5.565387, 21.082014], [2.834137, 2.813542, 4.201522], [2.8215, 2.779315, 12.669547], [2.822998, 2.729203, 21.112599], [2.835852, 5.663747, 2.064119], [2.836534, 5.607846, 10.557956], [2.83274, 5.584908, 18.996147], [0.19431, 2.909862, 2.077127], [0.098902, 2.786346, 10.557956], [0.093607, 2.830247, 18.978121], [2.801929, 5.616785, 6.325806], [2.806466, 5.593784, 14.781139], [5.544722, 2.714153, 6.317701], [5.544098, 2.772284, 14.781139], [5.587813, 2.617022, 23.169197], [1.320866, 1.524529, 25.142539], [1.269374, 1.52646, 33.06528], [1.255322, 1.4817, 41.054436], [4.124739, 1.330342, 25.275938], [4.00663, 1.159437, 33.299272], [3.974944, 1.111972, 41.202063], [4.100387, 1.381172, 0.062606], [1.570864, 4.248617, 25.138729], [1.63629, 4.264689, 33.053435], [1.567705, 4.173662, 41.058326], [4.241137, 4.080867, 25.288982], [4.373545, 3.897666, 33.287427], [4.327109, 3.884825, 41.192093], [4.187443, 4.175561, 0.071509], [0.119516, 5.689858, 27.263328], [0.170014, 5.510317, 35.233634], [-0.078906, 5.502867, 43.218169], [2.69055, 2.83272, 27.221596], [2.656752, 2.725769, 35.186521], [2.668984, 2.620761, 43.169253], [1.398537, 1.424693, 29.269992], [1.441253, 1.259925, 37.260286], [1.297744, 1.261455, 45.175661], [4.248413, 1.404284, 29.113051], [4.261012, 1.320168, 37.03277], [4.092458, 1.216122, 45.120307], [1.423696, 4.234246, 29.26476], [1.381876, 4.078279, 37.279018], [1.321707, 4.056954, 45.178299], [4.225049, 4.221868, 29.105289], [4.201634, 4.138522, 37.051501], [4.149456, 4.07539, 45.119384], [5.498414, 0.027882, 23.135964], [5.523735, 0.017349, 31.110384], [5.472874, -0.11187, 39.078154], [5.468823, -0.156222, 47.090875], [2.945812, 2.81524, 31.162957], [2.986136, 2.672678, 39.125267], [2.742496, 2.609583, 47.126126], [0.014416, 5.50955, 25.198905], [-4e-05, 5.533563, 33.176354], [0.027278, 5.514926, 41.144292], [2.82627, 2.66145, 25.204005], [2.82146, 2.712063, 33.176354], [2.876679, 2.708734, 41.110027], [2.884733, 2.849056, 0.041199], [0.003269, 5.413674, 29.185183], [-5.6e-05, 5.520723, 37.155894], [0.127595, 5.50101, 45.159994], [2.85382, 2.574817, 29.194107], [2.821444, 2.699223, 37.155894], [2.958266, 2.72901, 45.134052], [2.836474, 5.257952, 27.217451], [2.820457, 5.513379, 35.225684], [3.022293, 5.643153, 43.199165], [0.083468, 2.514074, 27.251878], [0.010197, 2.706172, 35.225478], [0.258135, 2.699754, 43.194252], [2.873971, -0.256739, 23.208907], [2.825014, -0.323356, 31.117932], [2.822431, -0.114932, 39.086104], [3.015704, 0.007468, 47.061897], [5.678122, 2.546363, 31.122399], [5.632691, 2.692275, 39.08631], [5.938391, 2.708507, 47.161641]]}}, "run_times": ["r²SCAN relaxation of a strained layer in the DFT code, 4 runs (20 atoms): 37 to 103 s each on 16 vCPUs (AMD EPYC, Intel Xeon).", "r²SCAN bands and permittivity of a strained layer in the DFT code, 2 runs (20 atoms): 86 to 381 s each on 16 vCPUs (AMD EPYC, Intel Xeon).", "r²SCAN, HSE06, dielectric-dependent hybrid and spin–orbit levels of a strained layer in the DFT code, 2 runs (20 atoms): 134 to 177 s each on 16 vCPUs (AMD EPYC).", "r²SCAN relaxation of the superlattice (120 atoms): 555 s on 16 vCPUs (Intel Xeon)."]}